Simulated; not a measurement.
{"property": "core-level binding energies and their shifts (XPS)", "surface": "hydroxylated monoclinic ZrO₂(-111), with 4.5 bridging OH per nm²", "species": "Hhfac (hexafluoroacetylacetone (enol)), adsorbed whole. 2 of its O are each bonded to 1 Zr of the surface; 1 of its C is bonded to 1 O of the surface. Within the adsorbate 1 O–H bond opened and 1 O–H bond formed. Within the slab 1 Zr–O bond opened.", "structure_from": "r²SCAN+rVV10 in our DFT code relaxed it, after a search with a learned potential. It's the lowest structure found in which the adsorbate stays whole, but the search also met a lower product of a reaction. In that functional it lies at -1.64 eV from the clean slab and the free adsorbate.", "series": ["Core levels after adsorption of the β-diketones on hydroxylated monoclinic ZrO₂(-111), with 4.5 bridging OH per nm², changing the end groups", "Core levels after adsorption of Hhfac on hydroxylated crystalline oxides, changing the oxide", "Core levels after adsorption of Hhfac on monoclinic ZrO₂(-111), changing how the surface is ended"], "slab": "The slab was cut from the bulk crystal, with 3 trilayers, of which the lowest is held. Water was split on it, at places that were sought with the learned potential PET-MAD and ranked in r²SCAN+rVV10. Its back has the same ending, which is held too. Here its cell has 14 H, 80 O, 36 Zr, 5 C and 6 F in all, on 1.33 nm², which makes 0.75 of the added species per nm². Every OH bridges two Zr, whereas half of those on the like face of HfO₂ are terminal, so the two differ in their sites as well as their cation.", "definition": "A binding energy is the energy that takes one electron out of that atom's core shell, with the other electrons relaxed and the nuclei held, as in the main line of an X-ray photoelectron spectrum (XPS). It counts from the clean face's vacuum level, with the substrate's own lines held where they are on the clean face, as spectra are aligned in practice. A measured spectrum counts from the sample's Fermi level, and so lies several eV lower, so it's the distances between the lines here, the substrate's included, that compare with one. A shift is this line less the other, so that a positive one is a higher binding energy. Its initial-state part is the change in the depth of the shell's Kohn–Sham level without a hole, and its final-state part is the rest, which is negative where the hole is better screened. Satellites, multiplets and vibrations are left out.", "method": "Plane-wave PAW DFT in VASP 6.6.1, in r²SCAN, HSE06 and PBEsol, all on that one structure, with a cutoff of 450 eV, real-space projectors, Gaussian smearing of 0.05 eV, the Γ point, and the Coulomb kernel cut off across the vacuum. The PAW files are H, O, Zr_sv, C and F. Each energy is the difference of two self-consistent total energies, with and without the hole (ΔSCF). The hole is spherical and has no spin, and the rest of the core is frozen. The runs have no spin. The electron leaves the slab. Our own classical correction turns the thin slab, with a hole in every cell, into a thick solid with one hole. It treats the hole as a charge in a layered dielectric (after Komsa and Pasquarello, Phys. Rev. Lett. 110, 095505, 2013), whose permittivity is the slab's own answer to a field in r²SCAN. With a hole the bands' fillings are held, with few or no empty bands, so VASP's warnings of too few bands and of their order are expected. The energy is minimised until a step gains under 3 meV, or for at most 16 steps (twice, if those still gain over 30), in PBEsol from the ground state's orbitals, and then in each other functional from the last one's. That aims at the state which grows out of the ground state, though where the hole pulls an empty level down, electrons can drift into it. Charges are Bader's, from critic2, and count the hole's own. They're only a rough guide to a shift, since a hole makes its atom's basin swell, and the border between two atoms of one element moves easily. So a species' gain of Bader electrons overstates what the hole draws from the slab, most of all where its atom is bonded to the surface. A bond here is a distance within about 0.4 Å of the sum of two covalent radii.", "scale": "The calculation gives only differences, so each functional is made to match one measured line of each element, which no shift depends on: O 1s at 539.9 eV in H2O gas (as given by Ozaki et al., 2016); C 1s at 290.84 eV in CH4 gas (as given by Wang and Chong, 2025); F 1s at 694.31 eV in HF gas (as given by Beach, 1985); Zr 3d5/2 at 178.8 eV from the Fermi level in zirconium (as given by the X-Ray Data Booklet), with HSE06 made to match r²SCAN on ZrCl4 gas instead. ", "known_errors": "Our lab check was on OH, water and small molecules on oxides, half of them on TiO₂. r²SCAN missed 14 measured shifts between two lines of one element in one sample by 0.30 eV on average, or 11% of their mean size (HSE06 by 0.31 eV and PBEsol by 0.29 eV), and by 1.1 at most, and had the right sign in 14 of the 14 of 0.2 eV or more. It missed 4 distances between lines of unlike elements by 0.34 eV on average, or 0.16% (HSE06 by 0.26 eV and PBEsol by 0.53 eV), and by 0.5 at most. That met our own marks. It had no case like this one, with such a species on this sort of substrate, so these values' errors may be larger. A transition metal's own line in a compound is less sure: r²SCAN missed 6 measured shifts of Ti, Cr, Fe and Co between gases by 0.45 eV on average, or 18% (HSE06 by 0.30 eV). The scale of Zr is set in a metallic crystal, and carries over to other materials less well. On such scales r²SCAN's binding energies of gases were off from measurements by -0.1 to +0.1 eV for Sn, -1.2 to -0.3 eV for Ti, -1.1 to -0.3 eV for Cr, +0.3 to +0.4 eV for Fe and +0.2 to +0.9 eV for Co (at most 0.3%), and no other element was tested. A distance between such a line and another element's has that error too, and shifts between like compounds should be surer. On the molecules by which we chose the PAW files, r²SCAN's shifts differed on average from those of all-electron PySCF, whose whole core relaxes, by 0.03 eV for O (2%; 8 molecules; 0.05 eV in the final-state part alone), 0.05 eV for C (1%; 10 molecules; 0.03 eV in the final-state part alone), 0.03 eV for F (3%; 8 molecules; 0.01 eV in the final-state part alone) and 0.05 eV for Zr (2%; 4 molecules; 0.05 eV in the final-state part alone). In tests on a few insulators and semiconductors, a line moved by 0.03 eV on average and 0.16 at most with the holes twice as far apart, at the same coverage (21 holes, in PBEsol); by 0.03 eV on average and 0.10 at most with a thicker slab (9 holes, in PBEsol); by 0.01 eV on average and 0.08 at most with a finer k-mesh (15 holes, in PBEsol); by 0.03 eV on average and 0.13 at most with a cutoff of 600 eV and exact projectors (9 holes, in r²SCAN). Between our thin slabs of one compound, the distance of the substrate's own lines from each other varies by up to about 0.4 eV (0.7 in SrTiO₃). No shift of a surface species from a free molecule was checked against measurements, and such a one also has the error of the face's vacuum level. The lines are for this coverage, and include the field of the species in the other cells. In three PBEsol tests outside metals, a quarter of the coverage moved a line by 0.14 to 0.37 eV, or 14 to 27% of the species' change to the vacuum level. A line also depends on its structure: bonds 0.02 Å shorter moved one molecule's Hf 4f by 0.22 eV.", "substrate": {"about": "Its own lines are of a hole on one atom near the clean slab's middle, which is only 5 Å under its outermost atoms, moved by their initial-state shifts to the mean of that element's atoms there.", "binding_energy_eV": {"Zr 3d5/2": {"r²SCAN": 186.1, "HSE06": 186.12, "PBEsol": 185.78}, "O 1s": {"r²SCAN": 534.66, "HSE06": 534.63, "PBEsol": 534.83}}, "standard_deviation_of_those_atoms'_levels_in_r²SCAN_eV": {"Zr": 0.05, "O": 0.22}, "electronic_permittivity_in_the_slab's_middle_in_r²SCAN": 4.9, "change_of_the_vacuum_level_from_the_clean_face's_in_r²SCAN_eV": 0.49}, "lines": [{"line": "O 1s", "atom": "O1", "which_is": "O in Hhfac, bonded to C, and to Zr of the surface", "atoms_like_it_with_itself": 1, "bond_lengths_ang": {"C": [1.36], "surface Zr": [2.15]}, "hydrogen_bonds": ["accepted from O, 1.55 Å from the H"], "height_over_the_clean_face's_outermost_heavy_atom_ang": 0.4, "binding_energy_eV": {"r²SCAN": 536.27, "HSE06": 536.26, "PBEsol": 536.34}, "shifts": [{"from": "the substrate's own line", "eV": {"r²SCAN": 1.61, "HSE06": 1.63, "PBEsol": 1.51}, "initial-state_part_in_r²SCAN_eV": 0.61, "final-state_part_in_r²SCAN_eV": 1.0}, {"from": "free Hhfac's O bonded to C", "eV": {"HSE06": -2.65, "PBEsol": -2.61}, "initial-state_part_in_r²SCAN_eV": -1.46, "final-state_part_in_r²SCAN_eV": -1.17}], "in_r²SCAN": {"bader_charge_without_and_with_the_hole_e": [-1.26, -0.74], "species'_gain_of_bader_electrons_with_the_hole": 0.27, "correction_for_the_hole's_images_already_included_eV": 2.57}}, {"line": "C 1s", "atom": "C2", "which_is": "C in Hhfac, bonded to O and 2 C, and to O of the surface", "atoms_like_it_with_itself": 1, "bond_lengths_ang": {"O": [1.36], "C": [1.5, 1.55], "surface O": [1.47]}, "height_over_the_clean_face's_outermost_heavy_atom_ang": 1.3, "binding_energy_eV": {"r²SCAN": 293.47, "HSE06": 293.69, "PBEsol": 293.37}, "shifts": [{"from": "free Hhfac's C bonded to O and 2 C (the one at 294.47 eV in r²SCAN, 1.23, 1.43 and 1.54 Å from its heavy neighbours)", "eV": {"r²SCAN": -1.0, "HSE06": -1.04, "PBEsol": -0.99}, "initial-state_part_in_r²SCAN_eV": 0.18, "final-state_part_in_r²SCAN_eV": -1.18}], "in_r²SCAN": {"bader_charge_without_and_with_the_hole_e": [1.13, -0.01], "species'_gain_of_bader_electrons_with_the_hole": 0.56, "correction_for_the_hole's_images_already_included_eV": 2.67}}, {"line": "F 1s", "atom": "F3", "which_is": "F in Hhfac, bonded to C", "atoms_like_it_with_itself": 6, "bond_lengths_ang": {"C": [1.34]}, "height_over_the_clean_face's_outermost_heavy_atom_ang": 2.9, "binding_energy_eV": {"r²SCAN": 692.82, "HSE06": 692.85, "PBEsol": 692.76}, "shifts": [{"from": "free Hhfac's F bonded to C (the mean of 6 such atoms, at 694.49 eV in r²SCAN, which lie from 694.41 to 694.63)", "eV": {"r²SCAN": -1.67, "HSE06": -1.68, "PBEsol": -1.69}, "initial-state_part_in_r²SCAN_eV": -0.77, "final-state_part_in_r²SCAN_eV": -0.9}], "in_r²SCAN": {"bader_charge_without_and_with_the_hole_e": [-0.66, 0.07], "species'_gain_of_bader_electrons_with_the_hole": 0.15, "range_of_the_like_atoms'_initial-state_shifts_from_this_one_eV": [-0.1, 0.08], "correction_for_the_hole's_images_already_included_eV": 2.89}}, {"line": "O 1s", "atom": "O4", "which_is": "O in Hhfac, bonded to H and C, and to Zr of the surface", "atoms_like_it_with_itself": 1, "bond_lengths_ang": {"H": [1.02], "C": [1.35], "surface Zr": [2.64]}, "hydrogen_bonds": ["donated to O, 1.55 Å from the H"], "height_over_the_clean_face's_outermost_heavy_atom_ang": 0.9, "binding_energy_eV": {"r²SCAN": 538.1, "HSE06": 538.08, "PBEsol": 538.04}, "shifts": [{"from": "the substrate's own line", "eV": {"r²SCAN": 3.44, "HSE06": 3.44, "PBEsol": 3.21}, "initial-state_part_in_r²SCAN_eV": 2.04, "final-state_part_in_r²SCAN_eV": 1.4}, {"from": "free Hhfac's O bonded to H and C", "eV": {"r²SCAN": -2.33, "HSE06": -2.34, "PBEsol": -2.36}, "initial-state_part_in_r²SCAN_eV": -1.04, "final-state_part_in_r²SCAN_eV": -1.29}], "in_r²SCAN": {"bader_charge_without_and_with_the_hole_e": [-1.25, -0.76], "species'_gain_of_bader_electrons_with_the_hole": 0.17, "correction_for_the_hole's_images_already_included_eV": 2.65}}, {"line": "C 1s", "atom": "C5", "which_is": "C in Hhfac, bonded to 2 C and O", "atoms_like_it_with_itself": 1, "bond_lengths_ang": {"C": [1.34, 1.51], "O": [1.35]}, "height_over_the_clean_face's_outermost_heavy_atom_ang": 1.8, "binding_energy_eV": {"r²SCAN": 291.94, "HSE06": 292.09, "PBEsol": 291.87}, "shifts": [{"from": "free Hhfac's C bonded to O and 2 C (the one at 294.33 eV in r²SCAN, 1.31, 1.36 and 1.52 Å from its heavy neighbours)", "eV": {"r²SCAN": -2.38, "HSE06": -2.39, "PBEsol": -2.39}, "initial-state_part_in_r²SCAN_eV": -1.27, "final-state_part_in_r²SCAN_eV": -1.11}], "in_r²SCAN": {"bader_charge_without_and_with_the_hole_e": [0.43, -0.52], "species'_gain_of_bader_electrons_with_the_hole": 0.2, "correction_for_the_hole's_images_already_included_eV": 2.76}}, {"line": "C 1s", "atom": "C6", "which_is": "C in Hhfac, bonded to 3 F and C", "atoms_like_it_with_itself": 2, "bond_lengths_ang": {"F": [1.34, 1.34, 1.34], "C": [1.55]}, "height_over_the_clean_face's_outermost_heavy_atom_ang": 2.3, "binding_energy_eV": {"r²SCAN": 296.86, "HSE06": 297.13, "PBEsol": 296.65}, "shifts": [{"from": "free Hhfac's C bonded to 3 F and C (the one at 298.76 eV in r²SCAN, 1.32, 1.34, 1.35 and 1.54 Å from its heavy neighbours)", "eV": {"r²SCAN": -1.9, "HSE06": -1.92, "PBEsol": -1.9}, "initial-state_part_in_r²SCAN_eV": -0.79, "final-state_part_in_r²SCAN_eV": -1.11}], "in_r²SCAN": {"bader_charge_without_and_with_the_hole_e": [1.87, 0.93], "species'_gain_of_bader_electrons_with_the_hole": 0.18, "range_of_the_like_atoms'_initial-state_shifts_from_this_one_eV": [0.0, 0.17], "correction_for_the_hole's_images_already_included_eV": 2.82}}, {"line": "C 1s", "atom": "C7", "which_is": "C in Hhfac, bonded to H and 2 C", "atoms_like_it_with_itself": 1, "bond_lengths_ang": {"H": [1.08], "C": [1.34, 1.5]}, "height_over_the_clean_face's_outermost_heavy_atom_ang": 2.1, "binding_energy_eV": {"r²SCAN": 289.63, "HSE06": 289.73, "PBEsol": 289.65}, "shifts": [{"from": "free Hhfac's C bonded to H and 2 C", "eV": {"r²SCAN": -2.16, "HSE06": -2.1, "PBEsol": -2.16}, "initial-state_part_in_r²SCAN_eV": -0.88, "final-state_part_in_r²SCAN_eV": -1.28}], "in_r²SCAN": {"bader_charge_without_and_with_the_hole_e": [0.14, -1.21], "species'_gain_of_bader_electrons_with_the_hole": 0.18, "correction_for_the_hole's_images_already_included_eV": 2.76}}, {"line": "Zr 3d5/2", "atom": "Zr8", "which_is": "surface Zr bonded to 6 O, and to O of the species", "atoms_like_it_with_itself": 2, "bond_lengths_ang": {"O": [2.01, 2.06, 2.1, 2.11, 2.19, 2.31], "species O": [2.64]}, "height_over_the_clean_face's_outermost_heavy_atom_ang": -1.6, "binding_energy_eV": {"r²SCAN": 185.91, "HSE06": 185.93, "PBEsol": 185.61}, "shifts": [{"from": "the substrate's own line", "eV": {"r²SCAN": -0.19, "HSE06": -0.2, "PBEsol": -0.18}, "initial-state_part_in_r²SCAN_eV": -0.29, "final-state_part_in_r²SCAN_eV": 0.1}], "in_r²SCAN": {"bader_charge_without_and_with_the_hole_e": [2.64, 2.7], "range_of_the_like_atoms'_initial-state_shifts_from_this_one_eV": [0.0, 0.28], "correction_for_the_hole's_images_already_included_eV": 2.27}}, {"line": "O 1s", "atom": "O9", "which_is": "surface O bonded to H and Zr, and to C of the species", "atoms_like_it_with_itself": 1, "bond_lengths_ang": {"H": [0.97], "Zr": [2.42], "species C": [1.47]}, "height_over_the_clean_face's_outermost_heavy_atom_ang": 0.7, "binding_energy_eV": {"r²SCAN": 537.87, "HSE06": 537.94, "PBEsol": 537.83}, "shifts": [{"from": "the substrate's own line", "eV": {"r²SCAN": 3.21, "HSE06": 3.3, "PBEsol": 3.0}, "initial-state_part_in_r²SCAN_eV": 2.05, "final-state_part_in_r²SCAN_eV": 1.16}], "in_r²SCAN": {"bader_charge_without_and_with_the_hole_e": [-1.23, -0.79], "correction_for_the_hole's_images_already_included_eV": 2.57}}], "agreement_of_the_functionals": {"shifts_whose_sign_they_agree_on": 11, "shifts_whose_sign_they_disagree_on": 0, "their_mean_span": "0.08 eV, or 4% of the shifts' mean size"}, "clean_face's_top_atoms'_binding_energies_in_r²SCAN_eV": ["O bonded to H and 2 Zr, 0.0 Å deep: 535.68", "O bonded to H and 2 Zr, 0.3 Å deep: 536.22", "Zr bonded to 7 O, 1.2 Å deep: 186.55", "O bonded to 3 Zr, 1.2 Å deep: 534.07", "Zr bonded to 6 O, 1.7 Å deep: 185.88", "O bonded to 4 Zr, 2.6 Å deep: 534.58", "Zr bonded to 7 O, 2.0 Å deep: 186.24", "O bonded to 3 Zr, 1.8 Å deep: 534.34", "O bonded to 3 Zr, 2.8 Å deep: 534.17"], "structure": {"about": "In Å, with z along the outward normal. The atoms with lines are numbered, and the rest of the species and the slab's nearest atoms follow.", "cell_ang": [[11.97, 0.0, 0.0], [-4.981, 11.115, 0.0], [0.0, 0.0, 24.0]], "atoms": ["O1 0.00 0.00 0.00", "C2 0.68 0.72 0.93", "F3 0.51 -1.07 2.47", "O4 -2.20 1.06 0.50", "C5 -1.52 1.77 1.42", "C6 1.41 -0.26 1.89", "C7 -0.21 1.66 1.69", "Zr8 -3.05 1.30 -1.98", "O9 1.77 1.51 0.34", "F 2.06 0.40 2.86", "F 2.29 -1.03 1.24", "C -2.42 2.68 2.21", "F -1.72 3.54 2.97", "F -3.23 3.38 1.42", "F -3.20 1.96 3.04", "H 0.22 2.25 2.48", "H -1.49 0.41 0.16", "H 1.50 2.45 0.30", "O -3.08 0.97 -3.97", "O -3.46 3.29 -1.66", "O -4.33 -0.21 -1.29", "O -1.02 1.89 -2.05", "Zr 0.10 0.04 -2.14", "O -1.89 -0.55 -1.81", "O -5.19 1.78 -2.72", "Zr 3.09 1.58 -1.69", "O 1.98 3.50 -1.27", "H -1.04 -2.47 -0.14", "O 2.17 -0.38 -1.61", "O -4.65 4.92 -0.42", "O -0.94 4.35 -0.65", "H -5.10 5.66 0.00", "O 4.76 0.56 -0.69", "O 1.33 1.68 -2.94", "O 0.46 -1.93 -2.76", "Zr -6.07 -0.21 -2.41", "Zr -4.84 1.90 -4.82", "Zr -3.34 -2.14 -1.65", "O -1.57 -3.07 -0.67", "H 5.25 1.08 -0.05", "Zr -5.51 3.83 -2.10"]}, "run_times": ["the ground state of a slab in VASP, in PBEsol and then r²SCAN and then HSE06, with its answer to a field (141 atoms): 5,163 s on 16 vCPUs (AMD EPYC).", "a core hole of a slab in VASP, in PBEsol and then r²SCAN and then HSE06, 9 runs (141 atoms): 2,050 to 3,141 s each on 16 vCPUs (AMD EPYC, Intel Xeon)."]}